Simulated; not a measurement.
{"formula": "NaAlSi3O8", "space_group": "P-1", "property": "infrared spectrum", "method": {"name": "r²SCAN, from the harmonic vibrations at Γ and the Born charges", "program": "dft", "known_error": "In our tests of r²SCAN on 200 measured infrared and Raman lines of 41 crystals, half of the frequencies were within 1.6% and nine in ten within 7%, soft ones worst, but no intensity was compared with a measurement."}, "notes": ["By symmetry, the optical modes are 39Ag, seen in Raman spectra alone; and 36Au, seen in infrared spectra alone.", "Only a few kinds of bond are examined in naming a mode's motion, so it may also stretch others.", "The lines are at their harmonic, transverse frequencies. Stability away from Γ wasn't calculated. Intensities are areas, averaged over directions and for a mole of the formula as it's written. A relative one has the largest as 100, and is null where symmetry forbids the line. Only the main shares of the kinetic energy are given.", "The remaining notes are on the crystal's structure and ground state.", "The gap in r²SCAN is typically 20 to 30% too narrow, by our tests."], "structure": {"cell": {"a": 7.174, "b": 7.429, "c": 7.714, "alpha": 115.16, "beta": 107.47, "gamma": 100.48}, "sites": [["Na", "2i", 0.1448, 0.2747, 0.2521], ["Al", "2i", 0.2077, 0.842, 0.1764], ["Si", "2i", 0.237, 0.1823, 0.8252], ["Si", "2i", 0.3123, 0.5807, 0.7996], ["Si", "2i", 0.3595, 0.7965, 0.5599], ["O", "2i", 0.0338, 0.1225, 0.8656], ["O", "2i", 0.1898, 0.7063, 0.9198], ["O", "2i", 0.2245, 0.3288, 0.7176], ["O", "2i", 0.2599, 0.9683, 0.6704], ["O", "2i", 0.2679, 0.7081, 0.3108], ["O", "2i", 0.278, 0.5902, 0.5848], ["O", "2i", 0.3892, 0.1025, 0.3198], ["O", "2i", 0.4376, 0.317, 0.0538]], "relaxed_in": "r²SCAN", "starting_structure": "a measured one from the Crystallography Open Database"}, "values": {"infrared_active_lines": 36, "strongest_line_cm-1": 978, "its_intensity_km_per_mol": 1683, "total_intensity_km_per_mol": 8827, "highest_polar_longitudinal_frequency_cm-1": 1227, "lines": [{"frequency_cm-1": 63, "symmetry": "Ag", "relative_intensity": null, "raman_active": true, "kinetic_energy": "Na 46%, O 42%"}, {"frequency_cm-1": 77, "symmetry": "Ag", "relative_intensity": null, "raman_active": true, "kinetic_energy": "Na 54%, O 37%"}, {"frequency_cm-1": 77, "symmetry": "Au", "relative_intensity": 0, "raman_active": false, "kinetic_energy": "O 87%"}, {"frequency_cm-1": 84, "symmetry": "Ag", "relative_intensity": null, "raman_active": true, "kinetic_energy": "O 81%"}, {"frequency_cm-1": 85, "symmetry": "Au", "relative_intensity": 4, "raman_active": false, "kinetic_energy": "Na 85%"}, {"frequency_cm-1": 115, "symmetry": "Ag", "relative_intensity": null, "raman_active": true, "kinetic_energy": "O 74%, Si 21%"}, {"frequency_cm-1": 147, "symmetry": "Ag", "relative_intensity": null, "raman_active": true, "kinetic_energy": "O 80%"}, {"frequency_cm-1": 147, "symmetry": "Au", "relative_intensity": 0, "raman_active": false, "kinetic_energy": "O 77%"}, {"frequency_cm-1": 155, "symmetry": "Ag", "relative_intensity": null, "raman_active": true, "kinetic_energy": "O 50%, Na 25%, Si 17%"}, {"frequency_cm-1": 166, "symmetry": "Ag", "relative_intensity": null, "raman_active": true, "kinetic_energy": "O 52%, Si 21%, Na 19%"}, {"frequency_cm-1": 168, "symmetry": "Au", "relative_intensity": 1, "raman_active": false, "kinetic_energy": "O 66%, Na 20%"}, {"frequency_cm-1": 173, "symmetry": "Ag", "relative_intensity": null, "raman_active": true, "kinetic_energy": "O 51%, Si 25%, Na 17%"}, {"frequency_cm-1": 185, "symmetry": "Au", "relative_intensity": 5, "raman_active": false, "kinetic_energy": "Na 82%"}, {"frequency_cm-1": 189, "symmetry": "Ag", "relative_intensity": null, "raman_active": true, "kinetic_energy": "Na 58%, O 29%"}, {"frequency_cm-1": 193, "symmetry": "Ag", "relative_intensity": null, "raman_active": true, "kinetic_energy": "O 43%, Na 35%"}, {"frequency_cm-1": 205, "symmetry": "Au", "relative_intensity": 3, "raman_active": false, "kinetic_energy": "Na 64%, O 28%"}, {"frequency_cm-1": 213, "symmetry": "Ag", "relative_intensity": null, "raman_active": true, "kinetic_energy": "O 46%, Na 24%, Si 24%"}, {"frequency_cm-1": 215, "symmetry": "Au", "relative_intensity": 0, "raman_active": false, "kinetic_energy": "O 71%, Si 22%"}, {"frequency_cm-1": 251, "symmetry": "Ag", "relative_intensity": null, "raman_active": true, "kinetic_energy": "O 64%, Si 20%"}, {"frequency_cm-1": 253, "symmetry": "Au", "relative_intensity": 0, "raman_active": false, "kinetic_energy": "O 86%"}, {"frequency_cm-1": 264, "symmetry": "Au", "relative_intensity": 0, "raman_active": false, "kinetic_energy": "O 87%"}, {"frequency_cm-1": 270, "symmetry": "Ag", "relative_intensity": null, "raman_active": true, "kinetic_energy": "O 79%"}, {"frequency_cm-1": 276, "symmetry": "Au", "relative_intensity": 0, "raman_active": false, "kinetic_energy": "O 85%"}, {"frequency_cm-1": 289, "symmetry": "Ag", "relative_intensity": null, "raman_active": true, "kinetic_energy": "O 65%, Si 22%"}, {"frequency_cm-1": 312, "symmetry": "Ag", "relative_intensity": null, "raman_active": true, "kinetic_energy": "O 86%"}, {"frequency_cm-1": 317, "symmetry": "Au", "relative_intensity": 1, "raman_active": false, "kinetic_energy": "O 87%"}, {"frequency_cm-1": 326, "symmetry": "Ag", "relative_intensity": null, "raman_active": true, "kinetic_energy": "O 73%, Si 17%"}, {"frequency_cm-1": 329, "symmetry": "Au", "relative_intensity": 4, "raman_active": false, "kinetic_energy": "O 66%, Si 23%"}, {"frequency_cm-1": 333, "symmetry": "Au", "relative_intensity": 4, "raman_active": false, "kinetic_energy": "O 82%"}, {"frequency_cm-1": 346, "symmetry": "Ag", "relative_intensity": null, "raman_active": true, "kinetic_energy": "O 78%"}, {"frequency_cm-1": 364, "symmetry": "Au", "relative_intensity": 17, "raman_active": false, "kinetic_energy": "O 56%, Al 30%"}, {"frequency_cm-1": 382, "symmetry": "Au", "relative_intensity": 4, "raman_active": false, "kinetic_energy": "O 69%, Si 20%"}, {"frequency_cm-1": 387, "symmetry": "Au", "relative_intensity": 9, "raman_active": false, "kinetic_energy": "O 71%, Si 18%"}, {"frequency_cm-1": 398, "symmetry": "Ag", "relative_intensity": null, "raman_active": true, "kinetic_energy": "O 78%"}, {"frequency_cm-1": 405, "symmetry": "Ag", "relative_intensity": null, "raman_active": true, "kinetic_energy": "O 67%, Si 28%"}, {"frequency_cm-1": 408, "symmetry": "Au", "relative_intensity": 18, "raman_active": false, "kinetic_energy": "O 61%, Si 35%"}, {"frequency_cm-1": 414, "symmetry": "Ag", "relative_intensity": null, "raman_active": true, "kinetic_energy": "O 60%, Si 29%"}, {"frequency_cm-1": 415, "symmetry": "Au", "relative_intensity": 5, "raman_active": false, "kinetic_energy": "O 83%, Si 17%"}, {"frequency_cm-1": 454, "symmetry": "Ag", "relative_intensity": null, "raman_active": true, "kinetic_energy": "O 85%"}, {"frequency_cm-1": 459, "symmetry": "Au", "relative_intensity": 7, "raman_active": false, "kinetic_energy": "O 75%, Si 20%"}, {"frequency_cm-1": 471, "symmetry": "Au", "relative_intensity": 3, "raman_active": false, "kinetic_energy": "O 88%"}, {"frequency_cm-1": 477, "symmetry": "Ag", "relative_intensity": null, "raman_active": true, "kinetic_energy": "O 71%, Si 24%"}, {"frequency_cm-1": 478, "symmetry": "Ag", "relative_intensity": null, "raman_active": true, "kinetic_energy": "O 80%, Si 18%"}, {"frequency_cm-1": 503, "symmetry": "Ag", "relative_intensity": null, "raman_active": true, "kinetic_energy": "O 90%"}, {"frequency_cm-1": 527, "symmetry": "Au", "relative_intensity": 9, "raman_active": false, "kinetic_energy": "O 64%, Si 31%"}, {"frequency_cm-1": 574, "symmetry": "Au", "relative_intensity": 34, "raman_active": false, "kinetic_energy": "O 56%, Si 28%, Al 17%"}, {"frequency_cm-1": 578, "symmetry": "Ag", "relative_intensity": null, "raman_active": true, "kinetic_energy": "O 49%, Si 38%"}, {"frequency_cm-1": 607, "symmetry": "Au", "relative_intensity": 5, "raman_active": false, "kinetic_energy": "Si 38%, Al 33%, O 29%"}, {"frequency_cm-1": 633, "symmetry": "Ag", "relative_intensity": null, "raman_active": true, "kinetic_energy": "Al 39%, O 32%, Si 29%"}, {"frequency_cm-1": 646, "symmetry": "Au", "relative_intensity": 8, "raman_active": false, "kinetic_energy": "Si 46%, O 44%"}, {"frequency_cm-1": 647, "symmetry": "Ag", "relative_intensity": null, "raman_active": true, "kinetic_energy": "Si 46%, O 37%, Al 17%"}, {"frequency_cm-1": 724, "symmetry": "Au", "relative_intensity": 9, "raman_active": false, "kinetic_energy": "Si 42%, Al 33%, O 25%"}, {"frequency_cm-1": 726, "symmetry": "Ag", "relative_intensity": null, "raman_active": true, "kinetic_energy": "Al 42%, O 34%, Si 24%"}, {"frequency_cm-1": 745, "symmetry": "Au", "relative_intensity": 11, "raman_active": false, "kinetic_energy": "Si 41%, O 32%, Al 27%"}, {"frequency_cm-1": 760, "symmetry": "Au", "relative_intensity": 3, "raman_active": false, "kinetic_energy": "Si 66%, O 27%"}, {"frequency_cm-1": 764, "symmetry": "Ag", "relative_intensity": null, "raman_active": true, "kinetic_energy": "Si 62%, O 32%"}, {"frequency_cm-1": 776, "symmetry": "Ag", "relative_intensity": null, "raman_active": true, "kinetic_energy": "Si 56%, O 24%, Al 20%"}, {"frequency_cm-1": 788, "symmetry": "Au", "relative_intensity": 6, "raman_active": false, "kinetic_energy": "Si 67%, O 27%"}, {"frequency_cm-1": 814, "symmetry": "Ag", "relative_intensity": null, "raman_active": true, "kinetic_energy": "Si 72%, O 26%", "motion": "stretches Si–O"}, {"frequency_cm-1": 978, "symmetry": "Au", "relative_intensity": 100, "raman_active": false, "kinetic_energy": "O 73%, Si 25%", "motion": "stretches Si–O"}, {"frequency_cm-1": 981, "symmetry": "Ag", "relative_intensity": null, "raman_active": true, "kinetic_energy": "O 72%, Si 27%", "motion": "stretches Si–O"}, {"frequency_cm-1": 1008, "symmetry": "Au", "relative_intensity": 71, "raman_active": false, "kinetic_energy": "O 74%, Si 24%", "motion": "stretches Si–O"}, {"frequency_cm-1": 1010, "symmetry": "Ag", "relative_intensity": null, "raman_active": true, "kinetic_energy": "O 72%, Si 26%", "motion": "stretches Si–O"}, {"frequency_cm-1": 1017, "symmetry": "Ag", "relative_intensity": null, "raman_active": true, "kinetic_energy": "O 76%, Si 21%", "motion": "stretches Si–O"}, {"frequency_cm-1": 1035, "symmetry": "Au", "relative_intensity": 53, "raman_active": false, "kinetic_energy": "O 69%, Si 28%", "motion": "stretches Si–O"}, {"frequency_cm-1": 1036, "symmetry": "Au", "relative_intensity": 22, "raman_active": false, "kinetic_energy": "O 71%, Si 27%", "motion": "stretches Si–O"}, {"frequency_cm-1": 1038, "symmetry": "Ag", "relative_intensity": null, "raman_active": true, "kinetic_energy": "O 67%, Si 32%", "motion": "stretches Si–O"}, {"frequency_cm-1": 1057, "symmetry": "Ag", "relative_intensity": null, "raman_active": true, "kinetic_energy": "O 78%, Si 22%", "motion": "stretches Si–O"}, {"frequency_cm-1": 1099, "symmetry": "Au", "relative_intensity": 25, "raman_active": false, "kinetic_energy": "O 79%, Si 20%", "motion": "stretches Si–O"}, {"frequency_cm-1": 1102, "symmetry": "Ag", "relative_intensity": null, "raman_active": true, "kinetic_energy": "O 74%, Si 26%", "motion": "stretches Si–O"}, {"frequency_cm-1": 1103, "symmetry": "Au", "relative_intensity": 18, "raman_active": false, "kinetic_energy": "O 70%, Si 29%", "motion": "stretches Si–O"}, {"frequency_cm-1": 1121, "symmetry": "Ag", "relative_intensity": null, "raman_active": true, "kinetic_energy": "O 81%, Si 18%", "motion": "stretches Si–O"}, {"frequency_cm-1": 1133, "symmetry": "Au", "relative_intensity": 38, "raman_active": false, "kinetic_energy": "O 80%, Si 19%", "motion": "stretches Si–O"}, {"frequency_cm-1": 1162, "symmetry": "Ag", "relative_intensity": null, "raman_active": true, "kinetic_energy": "O 84%", "motion": "stretches Si–O"}, {"frequency_cm-1": 1167, "symmetry": "Au", "relative_intensity": 27, "raman_active": false, "kinetic_energy": "O 83%, Si 17%", "motion": "stretches Si–O"}]}, "ground_state": {"method": "r²SCAN", "program": "dft", "energy_above_hull_meV_per_atom": 0, "magnetic_order": "none"}, "notes_on_the_results": {"notes": ["The Born charges, as means over directions and each element's atoms, are 1.14 for Na, 2.63 for Al, 3.18 for Si and −1.67 for O. A line's dipole needn't follow from the mean Born charges, since their principal values run from −2.97 to −1.02 for O."]}, "run_times": {"this_property": ["r²SCAN DFPT Γ-point phonons, permittivity and Born charges with their ground state (26 atoms, 36 k-points, further k-points of its own for the field's response): 62 s on 16 vCPUs (AMD EPYC)."]}}